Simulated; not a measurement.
{"film": "borophosphosilicate glass with three B and two P to 14 Si", "guest": "Ca", "charge": "+2", "method": "Plane-wave PAW DFT in our DFT code, at Γ, in fixed periodic cells with one added atom of the guest. Many starts were proposed by a learned potential, and r²SCAN found every structure here, with a cutoff of 330 eV, coarse grids and a held total spin. Energies are single points at those structures, with a free spin and the program's search for lower electronic states, in r²SCAN, r²SCAN+rVV10 and PBEsol at 570 eV, and in HSE06 and DD-PBE0 at 510 eV. (The cutoffs are smooth, and the program's warnings quote their upper ends, 10% higher.) Another method may prefer another site, spin or path than r²SCAN's. DD-PBE0 is PBE0 with 1/ε∞ of exact exchange, here 0.46. A full shell with a wide gap was tested for a magnetic state only in r²SCAN. There is no spin–orbit coupling, and no thermal or zero-point term. A cell's highest filled and lowest empty Kohn–Sham levels are given where they lie at the guest, shifted for its images, which can put them outside the gap.", "cells": "The film is modelled by 5 periodic cells, with no surface, which were chosen from 12 for a low energy and a wide gap. Each was built from chosen groups, with no dangling bond, by Wooten, Winer and Weaire's bond switching on our own rough springs, at a chosen 2.18 g/cm³, so its chemistry is assumed, and a deposited film has more defects. The learned potential PET-MAD-S 1.6 then relaxed each, with or without a brief anneal, and kept whichever of 40 or more local disturbances lowered it, and r²SCAN+rVV10 relaxed it to zero stress. This record uses 2 of them.", "check_against_measurements": "This film and charge haven't been checked. In the method's main check, which it missed, singly charged ions' barriers in SiO₂ and As₂Se₃ were about a quarter too low. Six looser comparisons were from 56% too low to 31% too high, and four disputed or doubtful measurements were missed by factors of 2 to 9.", "known_errors": "Cells' barriers scatter by a median 21% of their mean. A missed chain leaves a barrier too high, and a missed site too low. Searched twice as hard from another seed, 11 barriers under 2.8 eV moved by a mean of 7% (37% at worst). Higher ones are usually too high: 11 moved by a mean of 12% (39% at worst), mostly downwards. The RPA, at r²SCAN's structures, differed from 113 full shells' barriers by a mean of 4%, and VASP's r²SCAN from 14 barriers by 1%. In cells four times as large, 9 barriers at charge +1 moved by a mean of 1.4%, and 3 other saddles weren't found again. Real films have rarer and deeper traps, and other defects, than a few small cells do.", "film_alone": {"atoms_in_a_cell": {"Si": 28, "B": 6, "P": 4, "O": 75}, "density_g_per_cm3": 2.26, "r²SCAN_permittivity_at_Γ_as_a_median_of_three_cells": {"static": 3.95, "optical": 2.19}, "gap_at_Γ_eV": {"r²SCAN": 5.89, "r²SCAN+rVV10": 5.76, "PBEsol": 5.25, "HSE06": 7.01, "DD-PBE0": 9.91}}, "definitions": "A cell's barrier is the highest top on the lowest chain of hops found that takes the guest from its lowest site to a site at least 10 Å away, and counts from the lowest site. The search, in r²SCAN, pulled the guest from the low sites in many directions, ran elastic bands between some of them, converged the saddles that mattered, and relaxed to both sides of each. The other methods were run only at the first site and r²SCAN's one or two highest tops, so they can miss their own highest. It's that atom's own barrier, with no field and no other defect. The charge is the whole cell's, and the barrier has no correction for its images. The film's strain energy is that of its atoms as they stand, with the guest taken away, over the untouched film. Its lasting change compares the last site with the first, each emptied and relaxed. Two of the film's atoms count as bonded up to 0.33 Å over their covalent radii's sum, unless both are Si, Ge, B or P and they share two or more N, O or C neighbours. A bond is listed as broken or made only if their distance also changes by over 0.5 Å, and a metal's contacts with metals, Si or Ge aren't listed.", "this_charge's_mean_energy_over_the_stablest_at_mid-gap_eV": {"r²SCAN": 0.0, "HSE06": 0.0}, "mean_barrier_eV": {"r²SCAN": 2.22, "r²SCAN+rVV10": 2.21, "PBEsol": 2.04, "HSE06": 2.27, "DD-PBE0": 2.37}, "methods_spread_percent_of_r²SCAN's": 15, "methods_agree_on_the_cells'_order": true, "rates": {"about": "log₁₀ of the rate a second of such a move, from each method's mean barrier, with an assumed prefactor of 10¹³ a second, no field, and the film and the charge unchanged. An error of 0.2 eV is 1.5 powers of ten at 400 °C.", "100 °C": {"r²SCAN": -17.0, "r²SCAN+rVV10": -16.8, "PBEsol": -14.6, "HSE06": -17.7, "DD-PBE0": -19.0, "r²SCAN's_slowest_and_fastest_cells": [-19.0, -15.0]}, "400 °C": {"r²SCAN": -3.6, "r²SCAN+rVV10": -3.5, "PBEsol": -2.3, "HSE06": -4.0, "DD-PBE0": -4.7, "r²SCAN's_slowest_and_fastest_cells": [-4.7, -2.5]}}, "by_cell": {"cell 1": {"search": "5 paths that a learned potential proposed, 120 pulls and 8 bands met 42 sites and 19 converged saddles, in 7,340 force calls, of which the last 3,656 gained little or nothing.", "barrier_eV": {"r²SCAN": 2.07, "r²SCAN+rVV10": 2.07, "PBEsol": 1.94, "HSE06": 2.08, "DD-PBE0": 2.15}, "r²SCAN": {"lowest_site": {"film's_bonds_changed": "none", "neighbours_Å": "O 2.18, O 2.25, O 2.52, O 2.61", "guest's_Bader_charge_e": 1.73, "cell's_moment_μB": 0, "film's_strain_energy_eV": 1.11, "atoms_within_3.6_Å_of_the_guest_xyz": "O 0.11 -2.07 0.66; O -0.83 1.01 -1.83; O 2.41 0.60 -0.43; O 0.14 1.51 2.13; O -2.18 -1.82 -1.28; O 2.33 -1.77 -1.58; O 0.04 -2.19 -2.55; O 1.63 -0.22 3.05; Si -0.81 2.81 1.86; Si 3.30 -0.77 -0.80; O 1.45 2.91 -1.28; O -2.26 2.15 1.66; O -0.41 3.49 0.45; Si 2.70 2.24 -0.51"}, "highest_top": {"distance_from_the_lowest_site_Å": 3.6, "film's_bonds_changed_since_then": "none", "neighbours_Å": "O 2.19, O 2.41, O 2.49, O 2.52", "guest's_Bader_charge_e": 1.72, "cell's_moment_μB": 0, "film's_strain_energy_eV": 1.48, "atoms_within_3.6_Å_of_the_guest_xyz": "O -2.06 0.10 0.74; O 0.51 -2.19 -0.88; O 0.90 -0.37 2.30; O -0.02 1.90 1.65; Si 1.18 1.23 2.57; P -2.90 1.24 0.28; O 2.48 -1.01 -1.81; O -2.61 1.52 -1.22; Si 1.74 -1.81 2.21; O 0.78 -2.91 1.56; O 2.89 -1.35 1.18; Si 0.03 -3.40 0.24; O -1.19 0.65 -3.23; P 1.85 -2.45 -1.75; O -1.52 -3.17 0.40; O 2.54 1.65 1.83"}, "hops": [{"top_eV": 2.07, "neighbours_at_the_top_Å": "O 2.19, O 2.41, O 2.49, O 2.52", "next_site_eV": 1.33, "neighbours_there_Å": "O 2.18, O 2.42, O 2.47, O 2.48, O 2.71, O 2.95, O 2.98", "guest_moves_Å": 7.0, "film's_largest_move_Å": 1.3, "lesser_sites_passed": 4}, {"top_eV": 1.72, "neighbours_at_the_top_Å": "O 2.12, O 2.38, O 2.38", "next_site_eV": 0.94, "neighbours_there_Å": "O 2.15, O 2.35, O 2.39, O 2.52, O 2.55, O 2.63", "guest_moves_Å": 2.6, "film's_largest_move_Å": 0.4}, {"top_eV": 1.17, "neighbours_at_the_top_Å": "O 2.15, O 2.36, O 2.41, O 2.43, O 2.55", "next_site_eV": 0.91, "neighbours_there_Å": "O 2.14, O 2.40, O 2.46, O 2.47, O 2.47", "guest_moves_Å": 0.3, "film's_largest_move_Å": 1.5, "lesser_sites_passed": 1}, {"top_eV": 1.98, "neighbours_at_the_top_Å": "O 2.15, O 2.30, O 2.40, O 2.48, O 2.58, O 2.87", "next_site_eV": 1.41, "neighbours_there_Å": "O 2.19, O 2.25, O 2.34, O 2.55, O 2.59, O 2.64, O 2.85", "guest_moves_Å": 3.2, "film's_largest_move_Å": 0.7}], "film's_bonds_changed_at_the_end": "none", "lasting_change_in_the_film_eV": 0.0}}, "cell 2": {"search": "7 paths that a learned potential proposed, 136 pulls and 0 bands met 44 sites and 25 converged saddles, in 7,491 force calls, of which the last 3,614 gained little or nothing.", "barrier_eV": {"r²SCAN": 2.37, "r²SCAN+rVV10": 2.35, "PBEsol": 2.14, "HSE06": 2.45, "DD-PBE0": 2.59}, "r²SCAN": {"lowest_site": {"film's_bonds_changed": "none", "neighbours_Å": "O 2.26, O 2.26, O 2.33, O 2.60, O 2.78", "guest's_Bader_charge_e": 1.72, "cell's_moment_μB": 0, "film's_strain_energy_eV": 1.42, "atoms_within_3.6_Å_of_the_guest_xyz": "O -0.14 2.06 -0.90; O -0.41 -0.87 -2.04; O -2.21 -0.58 0.46; O 0.52 -1.12 2.29; O -0.67 1.11 2.46; O -1.09 -2.89 0.19; O 1.43 1.27 -2.61; Si -0.56 -0.32 3.25; P 0.51 2.46 -2.18; Si -2.55 -2.17 0.11; Si -3.42 0.57 0.61"}, "highest_top": {"distance_from_the_lowest_site_Å": 6.1, "film's_bonds_changed_since_then": "none", "neighbours_Å": "O 2.19, O 2.23, O 2.39, O 2.40, O 2.75, O 3.00", "guest's_Bader_charge_e": 1.67, "cell's_moment_μB": 0, "film's_strain_energy_eV": 1.95, "atoms_within_3.6_Å_of_the_guest_xyz": "O -0.25 -0.35 -2.14; O -1.00 -1.49 1.32; O 1.52 1.84 -0.05; O 0.94 -0.33 2.19; O -0.36 2.10 -1.73; P 0.03 0.98 -2.75; Si 0.37 2.92 -0.51; O -0.72 2.84 0.65; P 0.00 -1.60 2.59; O -2.89 -1.01 -0.51; O 1.82 -2.56 -0.19; Si -2.32 -2.19 0.48; B 2.70 2.11 0.68; O 1.56 1.18 -3.01"}, "hops": [{"top_eV": 1.63, "neighbours_at_the_top_Å": "O 2.07, O 2.28, O 2.33, O 2.35, O 2.57", "next_site_eV": 1.13, "neighbours_there_Å": "O 2.17, O 2.24, O 2.34, O 2.56, O 2.60, O 2.85, O 2.98", "guest_moves_Å": 4.4, "film's_largest_move_Å": 1.5, "lesser_sites_passed": 1}, {"top_eV": 2.18, "neighbours_at_the_top_Å": "O 2.41, O 2.41, O 2.44, O 2.47, O 2.53", "next_site_eV": 1.96, "neighbours_there_Å": "O 2.26, O 2.29, O 2.45, O 2.49, O 2.90", "guest_moves_Å": 4.6, "film's_largest_move_Å": 1.6, "lesser_sites_passed": 2}, {"top_eV": 2.37, "neighbours_at_the_top_Å": "O 2.19, O 2.23, O 2.39, O 2.40, O 2.75, O 3.00", "next_site_eV": 1.76, "neighbours_there_Å": "O 2.18, O 2.36, O 2.37, O 2.40, O 2.43, O 2.48", "guest_moves_Å": 3.2, "film's_largest_move_Å": 0.5}, {"top_eV": 2.12, "neighbours_at_the_top_Å": "O 2.17, O 2.30, O 2.35, O 2.49, O 2.56, O 2.71", "next_site_eV": 1.34, "neighbours_there_Å": "O 2.12, O 2.35, O 2.48, O 2.50, O 2.59, O 2.60, O 2.61", "guest_moves_Å": 3.0, "film's_largest_move_Å": 0.6}, {"top_eV": 1.59, "neighbours_at_the_top_Å": "O 2.19, O 2.41, O 2.42, O 2.92, O 2.93, O 2.97", "next_site_eV": 1.22, "neighbours_there_Å": "O 2.24, O 2.33, O 2.44, O 2.48, O 2.75", "guest_moves_Å": 3.4, "film's_largest_move_Å": 0.9, "lesser_sites_passed": 1}], "film's_bonds_changed_at_the_end": "none", "lasting_change_in_the_film_eV": -0.11}}}, "run_times": ["further relaxations at one charge, in r²SCAN at the searches' cutoff, in our DFT code, 2 runs (114 atoms): 93 s each on one H100.", "a stretch of the search for hops, in r²SCAN at the searches' cutoff, in our DFT code, 4 runs (114 atoms): 308 to 430 s each on one H100.", "searches for saddles and their ends with a learned potential, and not DFT, 4 runs (114 atoms): 169 to 323 s each on one shared H100.", "saddles from proposed paths, in r²SCAN at the searches' cutoff, in our DFT code, 2 runs (114 atoms): 84 to 107 s each on one H100.", "single points in r²SCAN, with the search for lower states, in our DFT code, 7 runs (113 to 114 atoms): 82 to 330 s each on 8 vCPUs (AMD EPYC 9755).", "single points in r²SCAN, then r²SCAN+rVV10, then PBEsol, with the search for lower states, in our DFT code, 6 runs (114 atoms): 91 to 119 s each on 8 vCPUs (AMD EPYC 9755).", "single points in HSE06, then DD-PBE0, with the search for lower states, in our DFT code, 6 runs (114 atoms): 15 to 26 s each on one H100.", "relaxations of the film with the guest taken out, in r²SCAN at the searches' cutoff, in our DFT code, 2 runs (113 atoms): 381 to 413 s each on 4 vCPUs (AMD EPYC 9755)."]}